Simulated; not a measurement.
{"formula": "La3Ni2Rh2Ge4", "space_group": "Immm", "property": "random alloy", "of": {"alloy": "La3(Ni1-xRhx)4Ge4", "x": 0.5}, "method": {"name": "r²SCAN on a special quasirandom cell of 55 atoms, at 0 K and without the entropy of mixing", "program": "The DFT code, and icet 4.0 for the arrangement", "known_error": "We have no test on such alloys, and in our tests on eight alloys of two metals, the mixing energy missed the measured or fitted one by 17 meV per atom on average, and by 48 in Cu–Au."}, "notes": ["Neither end member was found to have moments, and the cell was calculated without spin.", "The distances are means over each shared site's 3 or 4 nearest atoms.", "Ni is spread evenly over 2 kinds of site, though real atoms may prefer one.", "The formation energy is relative to double hcp La, ferromagnetic fcc Ni, fcc Rh and diamond Ge."], "structure": {"cell": {"a": 4.226, "b": 4.233, "c": 24.542}, "sites": [["La", "2a", 0, 0, 0], ["La", "4j", 0.5, 0, 0.352], [{"Ni": 0.5, "Rh": 0.5}, "4i", 0, 0, 0.249], [{"Ni": 0.5, "Rh": 0.5}, "4j", 0.5, 0, 0.1004], ["Ge", "4i", 0, 0, 0.4483], ["Ge", "4j", 0.5, 0, 0.2003]], "relaxed_in": "r²SCAN", "starting_structure": "one between the relaxed La3Ni4Ge4 and La3Rh4Ge4, both begun in the structure of La3Ni4Ge4, which is a calculated one from the Open Quantum Materials Database"}, "values": {"mixing_energy_meV_per_atom": 12.0, "interaction_parameter_eV_per_shared_site": 0.132, "formation_energy_eV_per_atom": -0.854, "density_g_per_cm3": 7.8, "volume_Å3_per_atom": 19.95, "volume_above_vegards_law_percent": 0.2, "mean_nearest_neighbour_distances_Å": {"Ni–Ge": 2.39, "Rh–Ge": 2.49}}, "ground_state": {"method": "r²SCAN", "program": "dft", "energy_above_hull_meV_per_atom": 17}, "notes_on_the_results": {"notes": ["Among measured and predicted phases the hull is of LaNiGe (I4_1md), La3Rh4Ge4 (Immm) and LaNiRhGe2 (P4/nmm), and lies 5 meV per atom below the end members in this structure, from which the mixing energy is taken.", "The mixing energy takes the end members on the cell's own k-points, and would be 11.8 meV per atom with them on their usual meshes. In our tests on small cells of metals, the k-points left errors of up to 4 meV per atom in the mixing energy.", "The structure is the supercell's average, in La3Ni4Ge4's symmetry, and the atoms lie up to 0.21 Å from its sites. A learned potential took the relaxation's first steps, and DFT finished it."]}, "run_times": {"this_property": ["r²SCAN single point, 9 runs (11 atoms): from 13 s (144 k-points, light settings) to 40 s (144 k-points, spin-polarised, light settings) on 4 vCPUs (AMD EPYC), summing to 3.6 min.", "r²SCAN single point, 3 runs: from 13 s (11 atoms, 480 k-points) to 22 s (22 atoms, 100 k-points, spin-polarised, light settings) on 16 vCPUs (AMD EPYC), summing to 56 s.", "r²SCAN relaxation (11 atoms, 200 k-points, 5 steps): 16 s on 16 vCPUs (AMD EPYC).", "r²SCAN single point with band energies (11 atoms, 200 k-points, bands at 186 k-points): 15 s on 16 vCPUs (AMD EPYC).", "The learned potential PET-MAD, first guess at the structure, which DFT may not use (11 atoms): 12 s on 4 vCPUs (AMD EPYC).", "r²SCAN single point, 9 runs (11 atoms): from 14 s (144 k-points, light settings) to 31 s (400 k-points) on 4 vCPUs (AMD EPYC), summing to 3.2 min.", "r²SCAN single point, 7 runs: from 21 s (22 atoms, 72 k-points, spin-polarised, light settings) to 6.0 min (55 atoms, 120 k-points) on 16 vCPUs (AMD EPYC), summing to 8.8 min.", "r²SCAN relaxation, 2 runs: 16 s (11 atoms, 200 k-points, 5 steps) and 6.3 min (55 atoms, 48 k-points, 7 steps) on 16 vCPUs (AMD EPYC).", "r²SCAN relaxation (11 atoms, 72 k-points, 5 steps): 22 s on 4 vCPUs (AMD EPYC).", "r²SCAN single point with band energies (11 atoms, 200 k-points, bands at 174 k-points): 15 s on 16 vCPUs (AMD EPYC).", "The learned potential PET-MAD, relaxations of the shaken end members, with the choice of their supercell (55 atoms): 33 s on 4 vCPUs (AMD EPYC).", "icet and the learned potential PET-MAD, search for a special quasirandom structure, and its relaxation to start DFT from (55 atoms): 58 s on 4 vCPUs (AMD EPYC).", "Together these used 5.1 vCPU-hours.", "Its runs, timed or not, include those on its pure end members."]}}